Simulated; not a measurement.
{"formula": "Sr3CaSn4O12", "space_group": "Pm", "property": "electric field gradients and quadrupole couplings", "method": {"name": "r²SCAN", "program": "dft", "known_error": "In our tests on 74 crystals, 83 quadrupole couplings of various elements lay typically 10% from the measured ones, and within 25% four times in five, though small ones can be far off."}, "notes": ["The gradients are for atoms at rest. Vzz is the tensor's principal value of largest size. A coupling is the size of eQVzz/h, for the isotope's tabulated quadrupole moment Q (Stone, IAEA, INDC(NDS)-0833, 2021). A site's number counts its element's sites in the structure's order.", "Spin–orbit coupling is left out, which can move the gradients at and beside Sn. In our tests it moved some heavy elements' by next to nothing, and Bi's in Bi₂Se₃ by over half.", "The remaining notes are on the crystal's structure and ground state.", "The gap in r²SCAN is typically 20 to 30% too narrow, by our tests."], "caution": "Some of these results are doubtful; see the notes after them.", "structure": {"cell": {"a": 5.672, "b": 8.047, "c": 5.721, "beta": 89.93}, "sites": [["Sr", "1a", 0, 0, 0], ["Sr", "1a", 0.4836, 0, 0.4932], ["Sr", "1b", 0.4975, 0.5, 0.5594], ["Ca", "1b", 0.9841, 0.5, 0.0738], ["Sn", "2c", 0.4922, 0.2523, 0.0279], ["Sn", "2c", 0.993, 0.2517, 0.5307], ["O", "1a", 0.5627, 0, 0.0372], ["O", "1a", 0.9206, 0, 0.5507], ["O", "1b", 0.0632, 0.5, 0.4916], ["O", "1b", 0.4007, 0.5, 0.0158], ["O", "2c", 0.2069, 0.2113, 0.244], ["O", "2c", 0.2836, 0.2151, 0.7393], ["O", "2c", 0.708, 0.288, 0.3127], ["O", "2c", 0.787, 0.299, 0.8224]], "relaxed_in": "r²SCAN", "starting_structure": "a calculated one from the Materials Project"}, "values": {"sites": {"Sr1": {"Vzz_1e21_V_per_m2": -6.01, "asymmetry": 0.6, "isotope": "87Sr", "quadrupole_coupling_size_MHz": 44.3, "highest_NQR_line_MHz": 7.17}, "Sr2": {"Vzz_1e21_V_per_m2": -4.02, "asymmetry": 0.75, "isotope": "87Sr", "quadrupole_coupling_size_MHz": 29.6, "highest_NQR_line_MHz": 4.71}, "Sr3": {"Vzz_1e21_V_per_m2": -4.4, "asymmetry": 0.72, "isotope": "87Sr", "quadrupole_coupling_size_MHz": 32.5, "highest_NQR_line_MHz": 5.18}, "Ca": {"Vzz_1e21_V_per_m2": -2.67, "asymmetry": 0.09, "isotope": "43Ca", "quadrupole_coupling_size_MHz": 2.63, "highest_NQR_line_MHz": 0.563}, "Sn1": {"Vzz_1e21_V_per_m2": 0.95, "asymmetry": 0.95}, "Sn2": {"Vzz_1e21_V_per_m2": -1.15, "asymmetry": 0.73}, "O1": {"Vzz_1e21_V_per_m2": 9.75, "asymmetry": 0.01, "Vzz_axis": "along b (towards a neighbouring Sn)", "isotope": "17O", "quadrupole_coupling_size_MHz": 6.03, "highest_NQR_line_MHz": 1.81}, "O2": {"Vzz_1e21_V_per_m2": 9.83, "asymmetry": 0.06, "Vzz_axis": "along b (towards a neighbouring Sn)", "isotope": "17O", "quadrupole_coupling_size_MHz": 6.08, "highest_NQR_line_MHz": 1.82}, "O3": {"Vzz_1e21_V_per_m2": 9.22, "asymmetry": 0.09, "Vzz_axis": "along b", "isotope": "17O", "quadrupole_coupling_size_MHz": 5.71, "highest_NQR_line_MHz": 1.71}, "O4": {"Vzz_1e21_V_per_m2": 8.68, "asymmetry": 0.25, "Vzz_axis": "along b", "isotope": "17O", "quadrupole_coupling_size_MHz": 5.37, "highest_NQR_line_MHz": 1.59}, "O5": {"Vzz_1e21_V_per_m2": 9.4, "asymmetry": 0.06, "Vzz_axis": "towards a neighbouring Sn", "isotope": "17O", "quadrupole_coupling_size_MHz": 5.82, "highest_NQR_line_MHz": 1.74}, "O6": {"Vzz_1e21_V_per_m2": 9.53, "asymmetry": 0.06, "Vzz_axis": "towards a neighbouring Sn", "isotope": "17O", "quadrupole_coupling_size_MHz": 5.9, "highest_NQR_line_MHz": 1.77}, "O7": {"Vzz_1e21_V_per_m2": 9.43, "asymmetry": 0.09, "Vzz_axis": "towards a neighbouring Sn", "isotope": "17O", "quadrupole_coupling_size_MHz": 5.84, "highest_NQR_line_MHz": 1.75}, "O8": {"Vzz_1e21_V_per_m2": 9.01, "asymmetry": 0.19, "Vzz_axis": "at 14° to its shortest bond (to Sn)", "isotope": "17O", "quadrupole_coupling_size_MHz": 5.58, "highest_NQR_line_MHz": 1.66}}}, "ground_state": {"method": "r²SCAN", "program": "dft", "energy_above_hull_meV_per_atom": 8, "magnetic_order": "none"}, "notes_on_the_results": {"notes": ["By Löwdin's projections, O1's p orbital along the axis of Vzz holds 1.53 electrons, and the two across it 1.78 each on average; O2's p orbital along the axis of Vzz holds 1.53 electrons, and the two across it 1.78 each on average; O6's p orbital along the axis of Vzz holds 1.53 electrons, and the two across it 1.78 each on average. These counts move charge from anions to cations, so they compare only between sites with like neighbours, and to about 0.03 electron. In our tests such counts followed large changes of a gradient, but not always those of about 10%.", "Where the asymmetry is near 1, Vzz's sign and axis say little."]}, "run_times": {"this_property": ["r²SCAN single point with electric field gradients (20 atoms, 150 k-points): 15 s on 16 vCPUs (AMD EPYC).", "r²SCAN single point (20 atoms, 150 k-points): 27 s on 16 vCPUs (AMD EPYC).", "Together these used 11 vCPU-minutes."]}}